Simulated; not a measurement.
{"formula": "Y2RuPd", "space_group": "P4/mmm", "property": "relaxed structure and formation energy", "method": {"name": "r²SCAN", "program": "dft", "known_error": "On alloys and other crystals with few anions or none in our tests, it missed measured formation enthalpies by 0.05 eV per atom and volumes by 1.5% on average. Its competing phases and elements may have used one too. Put on one zero, their energies agreed within 0.13 meV per atom in nine of ten, but about one magnetic run in fifty ended in another state."}, "notes": ["A learned potential took the relaxation's first steps, and DFT finished it. No distortion of lower symmetry was looked for, except any that an order of spins or orbitals brings, so the crystal may be unstable against one.", "The hull is built from a list of measured and predicted phases of these elements, in the same method. Most of those were relaxed by a learned potential and then loosely by DFT, which in a few left the potential's cell as it was.", "In our tests the cohesive energies of 22 transition metals missed by 0.4 eV per atom on average, and a compound carries its elements' errors in proportion.", "The states at the Fermi level are averaged over about 0.1 eV.", "The formation energy is relative to hcp Y (ferromagnetic in r²SCAN, unlike the real metal; the moments lower that metal by about 40 meV per Y atom), hcp Ru and fcc Pd (ferromagnetic in r²SCAN, unlike the real metal; the moments lower that metal by about 10 meV per Pd atom)."], "caution": "Some of these results are doubtful; see the notes after them.", "values": {"formation_energy_eV_per_atom": -0.666, "energy_above_hull_meV_per_atom": 0, "cohesive_energy_eV_per_atom": 5.33, "band_gap_eV": 0.0, "states_at_fermi_level_per_eV_per_atom": 0.34, "unenhanced_sommerfeld_coefficient_mJ_per_K2_per_mol_of_atoms": 0.81, "density_g_per_cm3": 7.83, "volume_Å3_per_atom": 20.43, "magnetic_order": "none", "dimensions_of_bonding": 3, "is_polar": false, "nearest_neighbours_Å": {"Y–Ru": 2.94, "Y–Pd": 3.03}, "neighbours": {"Y": "4 Ru at 2.94 Å, 4 Pd at 3.03 Å and 6 Y (1 at 3.30, 4 at 3.44 and 1 at 3.59 Å)", "Ru": "8 Y at 2.94 Å, 4 Ru at 3.44 Å and 2 Pd at 3.45 Å", "Pd": "8 Y at 3.03 Å, 4 Pd at 3.44 Å and 2 Ru at 3.45 Å"}, "lowest_mixture_of_other_formulas": [{"formula": "Y3Ru2Pd", "space_group": "P4/mmm", "share_of_atoms": 0.75, "formation_energy_eV_per_atom": -0.55, "structure_is_from": "OQMD"}, {"formula": "YPd", "space_group": "Cmcm", "share_of_atoms": 0.25, "formation_energy_eV_per_atom": -0.921, "structure_is_from": "the Materials Project"}], "energy_above_that_mixture_meV_per_atom": -24}, "structure": {"cell": {"a": 3.442, "c": 6.897}, "sites": [["Y", "2g", 0, 0, 0.2394], ["Ru", "1c", 0.5, 0.5, 0], ["Pd", "1d", 0.5, 0.5, 0.5]], "relaxed_in": "r²SCAN", "before_relaxation": {"source": "a calculated one from the Open Quantum Materials Database", "space_group": "P4/mmm", "cell": {"a": 3.447, "c": 6.966}, "sites": [["Y", "2g", 0, 0, 0.2388], ["Ru", "1c", 0.5, 0.5, 0], ["Pd", "1d", 0.5, 0.5, 0.5]]}}, "notes_on_the_results": {"notes": ["Learned potentials relaxed some other structures of this formula and put them higher, and DFT didn't calculate them, so one may still be lower. The nearest is in space group Fm-3m, and is estimated to lie about 40 meV per atom higher.", "The relaxed crystal is itself among the listed phases, one from OQMD.", "No lower state came from starting with parallel or opposed spins."]}, "run_times": {"relaxation_and_ground_state": ["The learned potential PET-MAD, first guess at the structure, which DFT may not use (4 atoms): 10 s on 4 vCPUs (Intel Xeon).", "r²SCAN single point, 11 runs: from 5 s (4 atoms, 384 k-points, light settings) to 22 s (8 atoms, 192 k-points, spin-polarised, light settings) on 4 vCPUs (AMD EPYC), summing to 1.9 min.", "r²SCAN relaxation (4 atoms, 486 k-points, 5 steps): 11 s on 4 vCPUs (AMD EPYC).", "r²SCAN relaxation (4 atoms, 2,560 k-points, 5 steps): 15 s on 16 vCPUs (AMD EPYC).", "r²SCAN single point with band energies (4 atoms, 512 k-points, bands at 256 k-points): 14 s on 4 vCPUs (AMD EPYC).", "Together these used 14 vCPU-minutes."]}}